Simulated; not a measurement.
{"material": "A free film of polar orthorhombic (Pca2₁) HfO2 with (101) faces, 8 layers of cations thick, at its crystal's own lattice, with 1 × (HCl taken up) on each face of the cell", "series": ["A free film of polar orthorhombic (Pca2₁) HfO2 with (101) faces, 8 layers of cations thick, at its crystal's own lattice, with both faces ended alike. What changes is the ending.", "A free film of HfO2 with faces that come from the fluorite cube's {110}, 8 layers of cations thick, at its crystal's own lattice, with 1 × (HCl taken up) on each face of the cell. What changes is the phase and its face.", "A free film of a compound in the phase polar orthorhombic (Pca2₁) with (101) faces, 8 layers of cations thick, at its crystal's own lattice, with 1 × (HCl taken up) on each face of the cell. What changes is the compound.", "A free film of polar orthorhombic (Pca2₁) HfO2 with (101) faces, 8 layers of cations thick, at its crystal's own lattice, with n × (HCl taken up) on each face of the cell. What changes is the number n."], "method": "Plane-wave PAW DFT in VASP 6.6.1, with static nuclei and a 600 eV cutoff, on a neutral periodic film of Hf16O32Cl2H2 with 14 Å of vacuum and a dipole correction. It was cut from the crystal's r²SCAN+rVV10 structure (indexed on a cell of 5.225, 5.015 and 5.038 Å at 90.0°, 90.0° and 90.0°), with a face of 5.015 × 7.258 Å at 90.0°. Energies are on a 2×1 k-mesh that is shifted off Γ. Levels are on a 2×2 one with Γ, which can miss a band's edge, and so are HSE06's energies, as differences from r²SCAN+rVV10's. One-shot HSE06 is HSE06's energy and levels on r²SCAN+rVV10's orbitals, without self-consistency. There is no vibrational energy, substrate or electrode. The learned potential PET-MAD, with an electrostatic term of ours, relaxed 847 arrangements of a face on 1 cut of the crystal, with the inside held, and then 48 whole films. It also relaxed 5 starts made from the forms that like films take at another thickness or strain, in a smaller cell or in a like compound. With steps from PET-MAD, r²SCAN+rVV10 relaxed 5 structures, and this is the lowest that keeps the phase. The others ended +0.04, +0.21, -0.75 and -0.77 eV from it. No larger cell was searched, and no other phase unless this film or a like one fell into it. Every atom was free, with no symmetry. The other functionals' values are single points on that structure and on its crystal's. By our own marks, a film keeps its phase if at most a twentieth of its middle layers' bonds break, as few are new, and as vectors they lie within 0.35 Å of the crystal's on average. A bond that moves by over 1.2 Å counts as broken.", "known_errors": ["We have no measured energy for this sort of ending.", "The crystals' ionisation energies in HSE06, one-shot or self-consistent, against 9 from photoemission on oxides and GaN: 7% off on average (our mark is 10%), and 3 are too large in size; the changes between them are 71% off (mark 50%), and 24 of 27 go the right way. This missed our marks.", "A search with twice the effort, from another seed, found a lower form, by over 0.02 J/m², in 3 of 34 films with an ending or moved ions that keep their phase. The largest gain was 0.09 J/m², or 8% of their mean surface energy.", "The records give the forms so found, but a film with no such start may have missed as much.", "With hydrogen on the faces, the levels depend on which of several nearly tied arrangements is lowest. In 33 of our first 94 watered films with several forms, those within 0.1 eV of each other differed by over 0.5 eV in the vacuum's step, and by up to 1.9 eV, or 30% of an ionisation energy.", "In PBEsol, Quantum ESPRESSO's energies for each area differ from VASP's by 1.1% on average, in 82 of our bare films.", "On average over the 348 of our bare HfO2 films that had both, one-shot HSE06 differs from self-consistent HSE06 by 0.3% in the energy for each area, +0.05 eV (+0.6%) in the ionisation energy and +0.13 eV (+2.5%) in the gap.", "Another code, our DFT code, with its own PAW files, puts the polar, antipolar and tetragonal crystals' r²SCAN+rVV10 energies over the monoclinic's within 2.1 meV per cation of VASP's, and within 3.5%."], "doubts": ["Some of these results are doubtful; see the notes after them."], "thickness_at_the_crystal's_density_nm": 1.45, "r²SCAN+rVV10_phase": "Of the 81 bonds that its middle has as cut, it has broken 1, and it has made 1 new. As vectors they lie 0.23 Å from the crystal's. The coordination there is 6.5. So it keeps its phase. It is only metastable, as another film that was found lies 0.77 eV a cell (48 meV per cation) lower in r²SCAN+rVV10, at the same lattice. Of the 81 bonds that that one's middle has as cut, it has broken 16, and it has made 9 new. As vectors they lie 0.71 Å from the crystal's. The coordination there is 6.8. So it has left its phase, as it was cut. Of the compound's crystals that we calculated, each turned and strained to fit, the nearest to its middle is polar orthorhombic (Pca2₁), with the atoms a root-mean-square 0.10 Å off, and the next is rhombohedral (R3), at 0.29 Å. So it may be the same phase turned or shifted.", "energies": {"about": "The film's energy over that of its crystal and the gases, for the area of its two faces, so it's their mean. The cell takes up 2 HCl, as free molecules at 0 K.", "excess_energy_J_per_m2": {"r²SCAN+rVV10": 1.075, "r²SCAN": 0.869, "PBEsol": 0.814, "LDA": 0.927, "one-shot HSE06": 0.74, "spread_as_percent_of_the_main_value": 31}, "the_compound's_usual_phase": "monoclinic (P2₁/c)", "the_film's_energy_over_that_phase's_crystal_and_the_gases_meV_per_cation": {"r²SCAN+rVV10": 349.9, "r²SCAN": 308.5, "PBEsol": 291.3, "LDA": 311.8, "one-shot HSE06": 282.1}, "its_own_crystal's_part_of_that_meV_per_cation": {"r²SCAN+rVV10": 44.8, "r²SCAN": 61.7, "PBEsol": 60.0, "LDA": 48.6, "one-shot HSE06": 71.9}, "coverage": "2.75 × (HCl taken up) per nm²", "energy_of_the_change_from_the_bare_film_eV": {"for": "each (HCl taken up)", "r²SCAN+rVV10": -2.942, "r²SCAN": -2.792, "PBEsol": -2.625, "LDA": -2.906, "one-shot HSE06": -2.705, "methods_agree_on_the_sign": "yes"}}, "r²SCAN+rVV10_stress": {"about": "The film's stress beyond its crystal's, as the mean of its two faces. It's positive where a face would shrink, and x is along the cell's first axis.", "excess_stress_N_per_m": {"xx": -2.77, "yy": 1.15, "xy": 0.59}}, "r²SCAN+rVV10_polarisation": {"the_crystal's_bound_charge_by_formal_charges": "0.91 e on each face of the cell (40 μC/cm²), positive on the bottom", "cations'_mean_shift_against_the_anions_along_x_y_and_the_normal_A": {"in_the_crystal": [0.0, -0.199, -0.207], "in_the_film's_middle": [-0.007, -0.147, -0.061]}, "about_that_shift": "The film's is the crystal's, plus the mean change in each middle cation's offset from the centre of the 8 anions that are its nearest in the unstrained crystal.", "that_shift_in_the_middle_along_the_crystal's_as_percent_of_it": 51}, "levels_eV": {"the_top's_vacuum_over_the_bottom's": {"r²SCAN+rVV10": 2.31, "r²SCAN": 2.31, "PBEsol": 2.08, "LDA": 2.05}, "about_the_edges": "Against the vacuum beside each face. The film's own edges are its last filled and first empty levels, wherever in the film they lie. The crystal's edges are those of the bulk, placed by the mean potential at the middle layers' cations, so they leave out surface states and confinement.", "the_film's_own_edges": {"r²SCAN+rVV10": {"top": {"ionisation_energy": 8.3, "electron_affinity": 5.06}, "bottom": {"ionisation_energy": 6.0, "electron_affinity": 2.75}, "gap": 3.25}, "one-shot HSE06": {"top": {"ionisation_energy": 9.05, "electron_affinity": 4.58}, "bottom": {"ionisation_energy": 6.74, "electron_affinity": 2.27}, "gap": 4.47}}, "the_crystal's_edges": {"r²SCAN+rVV10": {"top": {"ionisation_energy": 9.34, "electron_affinity": 4.43}, "bottom": {"ionisation_energy": 7.04, "electron_affinity": 2.12}, "gap": 4.91}, "one-shot HSE06": {"top": {"ionisation_energy": 10.1, "electron_affinity": 3.94}, "bottom": {"ionisation_energy": 7.79, "electron_affinity": 1.63}, "gap": 6.15}}, "change_in_the_crystal's_ionisation_energy_from_the_bare_film_as_the_faces'_mean": {"r²SCAN+rVV10": 1.41, "one-shot HSE06": 1.41, "methods_agree_on_the_sign": "yes"}}, "r²SCAN+rVV10_structure": {"about": "Coordinations are Hoppe's effective ones, with their weighted bond lengths. An anion's charge is Bader's, with its hydrogens'. A face's anions are those down to 1.2 Å under its outer layer of cations.", "space_group_within_0.05_A": "P1", "its_cut_leaves_two_like_faces": false, "the_crystal": {"coordination": 6.8, "bond_A": 2.131, "bader_charge_e": 2.66, "anions": ["4 O on 3 cations at 2.10 Å, -1.32 e", "4 O on 4 cations at 2.17 Å, -1.34 e"]}, "layers_of_cations_from_the_top": {"coordination": [5.5, 6.2, 6.5, 6.4, 6.5, 6.7, 6.5, 5.9], "bond_A": [2.118, 2.106, 2.121, 2.118, 2.118, 2.125, 2.113, 2.12], "bader_charge_e": [2.61, 2.65, 2.67, 2.67, 2.66, 2.66, 2.65, 2.61]}, "spacings_between_them_A": [1.693, 1.899, 1.831, 1.861, 1.799, 1.926, 1.504], "their_changes_from_the_crystal's_percent": [-6.6, 4.7, 1.0, 2.6, -0.8, 6.2, -17.0], "each_face's_anions_and_any_foreign_ones_inside": {"top": ["1 Cl on 1 cation at 2.36 Å, -0.64 e", "4 O on 3 cations at 2.09 Å, -1.29 e", "1 OH on 1 cation at 1.91 Å, -0.61 e"], "bottom": ["1 Cl on 1 cation at 2.42 Å, -0.69 e", "3 O on 3 cations at 2.11 Å, -1.30 e", "1 OH on 2 cations at 2.16 Å, -0.69 e"]}, "cell_A": [[5.015, 0.0, 0.0], [0.0, 7.258, 0.0], [0.0, 0.0, 31.1]], "fractional_positions": {"Cl": "0.8345 0.2372 0.7754; 0.0639 0.0755 0.2246", "H": "0.8870 0.9246 0.7692; 0.8657 0.3539 0.2563", "O": "0.8827 0.8204 0.7500; 0.4697 0.4963 0.7067; 0.5310 0.0122 0.6932; 0.9465 0.5183 0.6930; 0.0476 0.2053 0.6670; 0.9485 0.8255 0.6448; 0.4482 0.7273 0.6419; 0.5164 0.2754 0.6372; 0.9640 0.4854 0.6019; 0.5406 0.9917 0.5859; 0.0576 0.0954 0.5821; 0.4971 0.5219 0.5752; 0.0493 0.7523 0.5460; 0.4716 0.2468 0.5261; 0.9498 0.3533 0.5207; 0.5207 0.7820 0.5187; 0.9469 0.0096 0.4860; 0.5273 0.5070 0.4674; 0.0486 0.6189 0.4617; 0.4660 0.0387 0.4609; 0.0522 0.2726 0.4268; 0.4593 0.7731 0.4091; 0.9382 0.8780 0.4026; 0.5375 0.2871 0.4022; 0.9968 0.5253 0.3592; 0.4979 0.5462 0.3513; 0.5255 0.0265 0.3487; 0.0426 0.1313 0.3427; 0.0121 0.8028 0.3061; 0.4275 0.2925 0.2944; 0.4871 0.7795 0.2891; 0.9008 0.4219 0.2824", "Hf": "0.7213 0.2732 0.7020; 0.7038 0.7396 0.6990; 0.2356 0.4806 0.6513; 0.2795 0.0064 0.6409; 0.7459 0.7383 0.5900; 0.7330 0.2699 0.5800; 0.2587 0.9995 0.5296; 0.2643 0.5305 0.5227; 0.7367 0.2542 0.4699; 0.7278 0.7898 0.4627; 0.2705 0.5110 0.4129; 0.2625 0.0463 0.4040; 0.7307 0.7791 0.3512; 0.7194 0.2968 0.3418; 0.2382 0.5605 0.3024; 0.2665 0.0199 0.2939"}}, "notes_on_the_results": {"doubts": ["By formal charges, the crystal's polarisation and any moved ions leave over 11 μC/cm² on each face. So its energy and stress include those of the field and the changed polarisation throughout it, and aren't its faces' own.", "Any faces with which it leaves its phase are passed over, so its faces needn't be those that it has at other thicknesses.", "The bare film that its change counts from is only metastable, 0.27 J/m² over one that has left the phase, in r²SCAN+rVV10.", "No barrier towards the lower film was calculated, so this one may only rest on a shoulder on the way there."]}, "run_times": ["a crystal's r²SCAN+rVV10 relaxation in VASP, with steps from PET-MAD, 6 runs (12 atoms): 264 to 519 s each on 8 vCPUs (AMD EPYC).", "a search of the faces with the learned potential PET-MAD, 5 runs (48 to 52 atoms): 256 to 673 s each on 16 vCPUs (AMD EPYC, Intel Xeon).", "a film's r²SCAN+rVV10 relaxation in VASP, with steps from PET-MAD, 9 runs (48 to 52 atoms): 435 to 1,307 s each on 16 vCPUs (AMD EPYC, Intel Xeon).", "relaxations with the learned potential PET-MAD, 7 runs (48 to 52 atoms): 41 to 105 s each on 8 vCPUs (AMD EPYC, Intel Xeon).", "a film's single points in VASP, in r²SCAN+rVV10, r²SCAN, PBEsol and the LDA, with Bader's charges by critic2, 2 runs (48 to 52 atoms): 617 to 699 s each on 16 vCPUs (AMD EPYC).", "a film's one-shot HSE06 single point in VASP, after one in r²SCAN+rVV10, 2 runs (48 to 52 atoms): 461 to 1,154 s each on 16 vCPUs (AMD EPYC, Intel Xeon).", "a crystal's single points in VASP, in r²SCAN+rVV10, r²SCAN, PBEsol and the LDA, with Bader's charges by critic2, 2 runs (12 atoms): 183 to 257 s each on 8 vCPUs (AMD EPYC).", "a crystal's one-shot HSE06 single point in VASP, after one in r²SCAN+rVV10, 3 runs (12 atoms): 124 to 227 s each on 8 vCPUs (AMD EPYC).", "a crystal's r²SCAN+rVV10 relaxation in VASP, with steps from PET-MAD, 3 runs (12 to 24 atoms): 415 to 482 s each on 16 vCPUs (AMD EPYC).", "a crystal's single points in VASP, in r²SCAN+rVV10, r²SCAN, PBEsol and the LDA, with Bader's charges by critic2 (12 atoms): 176 s on 16 vCPUs (AMD EPYC).", "a film's HSE06 single point in VASP, after one in r²SCAN+rVV10 (48 atoms): 3,034 s on 32 vCPUs (Intel Xeon).", "a crystal's HSE06 single point in VASP, after one in r²SCAN+rVV10 (12 atoms): 751 s on 32 vCPUs (AMD EPYC).", "a molecule's r²SCAN+rVV10 relaxation in VASP, and its single points in the other functionals (2 atoms): 239 s on 16 vCPUs (AMD EPYC)."]}